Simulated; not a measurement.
{"formula": "VRuSb", "space_group": "F-43m", "property": "point defect", "of": {"defect": "O on Sb's site"}, "method": {"name": "HSE06 supercell at one k-point, with the atoms held where r²SCAN left them after a search in PBEsol, and corrected for its size", "program": "VASP 6.6.1, with our DFT code for the band gap and the permittivities, and pydefect 0.10.1 for the correction"}, "notes": ["Charges from +1 to −1 were calculated, in a supercell of 48 atoms whose images lie 10.4 Å apart. There, at one mean-value k-point, away from Γ, VASP relaxed eleven defect structures with PBEsol, and then, with r²SCAN, the best at each charge that the defect held. A relaxation stops, often at its first step in the second functional, once it is predicted to gain under 4 meV more in the first or 8 meV in the second, and that gain is counted. One that runs out of steps may have up to 50 meV left. The size correction (after Kumagai and Oba) uses a static permittivity of 49.", "Only the nearest neighbours are listed, so longer bonds may be left out."], "caution": "Some of these results are doubtful; see the notes after them.", "values": {"host_band_gap_eV": 1.16}, "structure": {"cell": {"a": 6.007}, "sites": [["V", "4a", 0, 0, 0], ["Ru", "4c", 0.25, 0.25, 0.25], ["Sb", "4b", 0.5, 0.5, 0.5]], "relaxed_in": "r²SCAN", "starting_structure": "a calculated one from the Materials Project"}, "ground_state": {"method": "r²SCAN", "program": "our DFT code", "energy_above_hull_meV_per_atom": 14, "magnetic_order": "none"}, "notes_on_the_results": {"notes": ["VASP then ran HSE06 on two of the defect's structures and on the perfect cell, with the atoms held. Those are the states that were stable in r²SCAN or might become so, and the hybrid hasn't tested any other charge. The valence-band top is the perfect cell's highest level, moved by r²SCAN's step from its k-point to the true top, and the gap of 1.2 eV is HSE06's by our DFT code. These values leave out spin–orbit coupling, which narrows the ground state's gap by 0.03 eV.", "As the Fermi level rises through the gap, the defect's charge seems to go from +1 to −1. (+1/−1) isn't settled: at a charge of 0, not every starting structure settled in the search for a distortion that traps its electron. Whatever that state's energy, the charges +1 and −1 cross 0.89 eV above the valence-band top and 0.28 eV below the conduction-band bottom, so the donor level is at least that deep. The charge of −1 may not be stable at all, since the state at a charge of 0 may lie lower.", "Counting from the valence-band top, the study from r²SCAN's energies, in the same gap, has (+1/−1) unsettled at 0.66 eV. Not all of that study's levels are settled.", "At a charge of +1, it has 4 Ru at 2.33 Å and 6 V at 2.97 Å, where Sb had 4 Ru at 2.60 Å and 6 V at 3.00 Å. At a charge of −1, it has 4 Ru at 2.31 to 2.35 Å and 6 V at 2.96 to 2.98 Å, where Sb had 4 Ru at 2.60 Å and 6 V at 3.00 Å.", "Not every starting structure settled in the search for a distortion that traps an electron at a charge of +1, so a lower state at a charge of 0 may have been missed.", "The remaining notes are on the crystal's structure and ground state.", "In r²SCAN, a gap as narrow as this crystal's is often half the real one, or less."], "on_the_method": {"known_error": "Twenty donors' levels were 0.13 eV from measured ones on average, but the eight deeper than 0.1 eV were 0.3 off and the worst 1.2."}}, "run_times": {"this_property": ["Our DFT code, r²SCAN single point (3 atoms, 6×6×6 k-mesh): 3 s on 4 vCPUs (AMD EPYC).", "Our DFT code, HSE06 single point with band energies (3 atoms, 7×7×7 k-mesh, bands at 7 k-points): 32 s on 16 vCPUs (AMD EPYC).", "Our DFT code, r²SCAN single point with band energies (3 atoms, 7×7×7 k-mesh, bands at 4 k-points): 3 s on 4 vCPUs (AMD EPYC).", "Our DFT code, r²SCAN DFPT Γ-point phonons, permittivity and Born charges with their ground state (3 atoms, 432 k-points, further k-points of its own for the field's response): 19 s on 4 vCPUs (AMD EPYC).", "pydefect, finite-size charge corrections, 14 runs: 1 to 2 s each on 4 vCPUs (AMD EPYC), summing to 27 s.", "Its runs, timed or not, include those on the perfect crystal, and the semilocal search for the defect's structures."]}}